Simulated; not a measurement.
{"formula": "RbTlPu2Cl8", "space_group": "P2/m", "property": "relaxed structure and formation energy", "method": {"name": "r²SCAN+rVV10", "program": "dft", "known_error": "On compounds of Pa to Cm in our tests, with or without rVV10, it missed over 50 measured formation enthalpies by 0.07 to 0.08 eV per atom and 147 volumes by 2.2% on average."}, "notes": ["A learned potential took the relaxation's first steps, and DFT finished it. No distortion of lower symmetry was looked for, except any that an order of spins or orbitals brings, so the crystal may be unstable against one.", "The values with spin–orbit coupling rest on a further run, with no atom moved and the spins started along c. All the others leave it out. With Pa to Cm we haven't tested the coupling's effect on the formation energy against measurement, and it can differ much between functionals and between programs.", "The hull is built from a list of measured and predicted phases of these elements, in the same method. Most of those were relaxed by a learned potential and then loosely by DFT, which in a few left the potential's cell as it was.", "In our tests the cohesive energies of Th to Cm missed by up to 1 eV per atom.", "Without spin–orbit coupling, which lowers free atoms of Tl, Pb, Bi and Po, the cohesive energy is too high.", "The density takes Pu's mass number as 244.", "A label such as Cl1 counts that element's sites, in the structure's order.", "The formation energy is relative to bcc Rb, hcp Tl, distorted δ-Pu (not its usual form, antiferromagnetic in r²SCAN+rVV10, unlike the real metal) and Cl₂ molecules.", "Our list of phases has no other structure of this formula, so none was compared.", "A partly filled 5f shell has several states in r²SCAN, and a calculation can end in one that is up to 0.1 eV per atom above the lowest, with another gap and another ranking of the magnetic orders.", "The moments on plutonium are the spins alone, without the orbital moment, which opposes the spin and is usually as large or larger. The real moments on plutonium, and their order, may be quite different, or they may vanish. With five 5f electrons plutonium's real moment is about 1 μB at most, and with six it is zero, so a larger spin here doesn't mean a larger real moment.", "Plutonium has no stable isotope, so this crystal is radioactive.", "With spin–orbit coupling a gap in r²SCAN+rVV10 is usually too narrow, so it needn't be nearer the real one than the gap without.", "r²SCAN+rVV10 can choose the wrong magnetic order, or give one to a crystal that really has none."], "values": {"formation_energy_eV_per_atom": -2.188, "energy_above_hull_meV_per_atom": 107, "cohesive_energy_eV_per_atom": 3.95, "band_gap_eV": 1.1, "gap_is_direct": true, "least_direct_gap_eV": 1.1, "density_g_per_cm3": 4.43, "volume_Å3_per_atom": 33.14, "magnetic_order": "antiferromagnetic", "kind_of_order_is_decided_in_this_method": true, "net_moment_μB_per_formula_unit": 0.0, "formation_energy_with_spin_orbit_eV_per_atom": -2.154, "band_gap_with_spin_orbit_eV": 0.9, "dimensions_of_bonding": 3, "is_polar": false, "nearest_neighbours_Å": {"Pu–Cl": 2.66, "Tl–Cl": 3.13, "Rb–Cl": 3.19}, "neighbours": {"Rb": "6 Cl (4 at 3.19 and 2 at 3.27 Å) [RbCl₆ octahedron, angles 79 to 101°]", "Tl": "6 Cl (4 at 3.13 and 2 at 3.24 Å) [TlCl₆ octahedron, angles 78 to 102°]", "Pu": "6 Cl (2 at 2.66 and 4 at 2.77 Å) [PuCl₆ octahedron, angles 78 to 101°]", "Cl1": "2 Pu at 2.77 Å (102° apart) and 1 Rb at 3.27 Å", "Cl2": "2 Pu at 2.77 Å (101° apart) and 1 Tl at 3.24 Å", "Cl3": "1 Pu at 2.66 Å, 1 Tl at 3.13 Å and 1 Rb at 3.19 Å"}, "lowest_mixture_of_other_formulas": [{"formula": "PuCl3", "space_group": "P6_3/m", "share_of_atoms": 0.333, "formation_energy_eV_per_atom": -2.514, "structure_is_from": "the Materials Project"}, {"formula": "Rb2PuCl5", "space_group": "Pnma", "share_of_atoms": 0.333, "formation_energy_eV_per_atom": -2.468, "structure_is_from": "the Materials Project"}, {"formula": "Tl2PuCl5", "space_group": "Pnma", "share_of_atoms": 0.333, "formation_energy_eV_per_atom": -1.904, "structure_is_from": "Alexandria"}], "energy_above_that_mixture_meV_per_atom": 107}, "structure": {"cell": {"a": 6.011, "b": 8.586, "c": 7.705, "beta": 89.07}, "sites": [["Rb", "1a", 0, 0, 0], ["Tl", "1b", 0, 0.5, 0], ["Pu", "2l", 0.5, 0.2513, 0.5], ["Cl", "2m", 0.2528, 0, 0.6215], ["Cl", "2n", 0.2504, 0.5, 0.6241], ["Cl", "4o", 0.2811, 0.2548, 0.2032]], "relaxed_in": "r²SCAN+rVV10", "before_relaxation": {"source": "a calculated one from the Alexandria database", "space_group": "P2/m", "cell": {"a": 6.88, "b": 8.602, "c": 7.359, "beta": 92.02}, "sites": [["Rb", "1a", 0, 0, 0], ["Tl", "1b", 0, 0.5, 0], ["Pu", "2l", 0.5, 0.2513, 0.5], ["Cl", "2m", 0.289, 0, 0.6281], ["Cl", "2n", 0.2877, 0.5, 0.6305], ["Cl", "4o", 0.2777, 0.2551, 0.1973]]}}, "notes_on_the_results": {"notes": ["Through its 6 Cl, Tl shares corners with 8 Pu. Through its 6 Cl, Pu shares edges with 2 Pu, and corners with 4 Tl. That count leaves out Rb.", "The band gap is direct, at Γ. The valence bands are as high at the zone-boundary point k = (0, 0.5, 0), to within 0.01 eV. The conduction bands are as low at the zone-boundary point k = (0.5, 0, 0.5), to within 0.01 eV. r²SCAN puts the filled 5f levels of plutonium too high and the empty ones too low, so the real gap may be much wider than r²SCAN's, as it was by 1.5 to 2 eV in our tests of three dioxides. Here k is in the reciprocal axes of the conventional cell.", "A run with spin–orbit coupling can settle in several states, so it was started both afresh and from the saved density of a run without the coupling. The start from the density gives the values with the coupling, since it ended 42 meV per Pu atom below the fresh start, which had a gap of 0.88 eV. These starts can't rule out a still lower state. Each run that read the density was on the DFT code, and its time includes a repeat of the run that saved it."]}, "run_times": {"relaxation_and_ground_state": ["The learned potential PET-OMat, first guess at the structure, which DFT may not use (12 atoms): 8 s on 4 vCPUs (AMD EPYC).", "r²SCAN+rVV10 single point, 5 runs (12 atoms, spin-polarised): from 80 s (36 k-points, light settings) to 2.4 min (24 k-points) on 4 vCPUs (Intel Xeon), summing to 8.4 min.", "r²SCAN+rVV10 single point, 22 runs (spin-polarised): from 14 s (24 atoms, 16 k-points, light settings) to 91 s (24 atoms, 24 k-points, light settings) on 16 vCPUs, summing to 17 min.", "r²SCAN+rVV10 relaxation, 6 runs (12 atoms, spin-polarised): from 72 s (48 k-points, 2 steps) to 8.5 min (48 k-points, 18 steps) on 16 vCPUs (Intel Xeon), summing to 24 min.", "r²SCAN+rVV10 single point with band energies, 3 runs (12 atoms, spin-polarised): from 35 s (16 k-points, bands at 16 k-points) to 97 s (108 k-points, bands at 69 k-points) on 16 vCPUs, summing to 3.7 min.", "r²SCAN+rVV10+SOC single point with band energies, 2 runs (12 atoms, 16 k-points): 1.8 min (bands at 16 k-points) and 9.5 min (with a search for the band edges over many further k-points) on 16 vCPUs (AMD EPYC).", "r²SCAN+rVV10+SOC single point with band energies, 2 runs (12 atoms, 16 k-points): 19 min (bands at 16 k-points) and 35 min (with a search for the band edges over many further k-points) on 4 vCPUs (Intel Xeon).", "Together these used 19 vCPU-hours."]}}